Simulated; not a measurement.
{"material": "amorphous SiO₂/largely crystalline HfO₂ with an oxide layer of 75% Be and 25% Y", "family": "dipole layers between amorphous silica and largely crystalline hafnia", "design": {"dopant": "Be", "codopant": "Y", "share": 25}, "added_cations_1e14_per_cm2": {"Be": 5.44, "Y": 1.81}, "method": "Learned potentials made this structure. NEP89 quenched the two films, and PET-MAD relaxed them, and then, with every mass set to 25 u, melted the middle of the stack at 5000 K, held it at 3200 K for 4.5 ps, cooled it to 1400 K in 9 ps and then to 100 K, and relaxed it. r²SCAN at 500 eV (PAW, Γ point, dipole correction) then relaxed it for up to 12 steps, towards 0.12 eV/Å. Atoms tagged 0 stayed where the potentials put them, and those tagged 2 moved as one body. The undoped stacks' and crystalline oxides' values were calculated beforehand in the DFT code, with the same PAW files. A threshold shift is the vacuum step of a blank, which is the same stack with a layer of HfO₂, less this stack's.", "check_against_measurements": "This method missed its check: for six elements, differences between mean shifts were 0.32 V off, where 0.25 was allowed and predicting no change gives 0.44. That supports a large change's direction, and not its size. The other quantities are unchecked. No measured shift was compared for Be. Measured with Y alone, in other stacks: −0.14 V for 0.1 nm of its oxide, and −0.22 V for 0.7 nm (Zheng et al., IEEE Transactions on Electron Devices, 2022).", "limits": "There is no silicon channel, gate metal or fixed charge, and the layer was put at the interface by hand. The potentials have no explicit long-range electrostatics. PET-MAD's energies favour large dipoles more than r²SCAN's do, so it probably exaggerates differences between layers. The slab's free faces can set its gap. The melt's height is fixed by an assumed volume for each oxide, which the added thickness mostly repeats.", "note": "This is one small glass. Its step scatters from glass to glass by 0.6 to 1.2 V, depending on the layer, so only the mean of many is a prediction. A state's shares are as the DFT code divides it among the atoms, and another division would give other shares.", "zero_of_the_shifts": "The blank only adds HfO₂ to HfO₂, which should shift nothing, yet its vacuum step lies 0.26 ± 0.05 V from that of the stack with no layer, for an unknown cause. So the zero of these shifts is unsure by about that much, and those from the blank were mostly more negative than the measured ones. This layer's mean shift is negative from the blank and positive from the stack with no layer, so the calculation doesn't show which way it moves a threshold.", "threshold_shift_of_all_cells_V": {"mean": -0.084, "standard_error": 0.073, "cells": 128, "mean_from_the_stack_with_no_layer": 0.18}, "r2SCAN": {"vacuum_step_hafnia_less_silica_eV": -1.609, "slab_gap_eV": 4.155, "highest_filled_state_shares": {"Si": 0.0, "O": 0.95, "Hf": 0.03, "Be": 0.02, "Y": 0.0}, "lowest_empty_state_shares": {"Si": 0.0, "O": 0.36, "Hf": 0.63, "Be": 0.01, "Y": 0.0}, "threshold_shift_V": -0.324, "largest_force_left_eV_per_angstrom": 0.254, "dopants": {"Be": {"effective_coordination_number": 3.19, "oxygen_bond_angstrom": 1.57, "share_of_its_oxygens_on_Si": 0.31, "share_of_its_oxygens_on_Hf": 0.69}, "Y": {"effective_coordination_number": 5.66, "oxygen_bond_angstrom": 2.314, "share_of_its_oxygens_on_Si": 0.27, "share_of_its_oxygens_on_Hf": 0.73}}, "Si_O_Si_bridges": 44, "oxygens_on_one_Si": 8, "O_O_bonds": 0}, "structure_from_the_learned_potentials": {"cell_angstrom": [10.5, 10.5, 28.0], "elements": "Si O O O O Si Si O O O Si O Si O O Si Si O Si Si O O O O O O O Si O O Si O O O O O O O Si O Si Si O O Si O Si O O O O Si O O O O Si O O O Si O O Si O O Si O O Si Si Si O Hf Hf O O O O O O O O Hf O Hf O O O O O Hf O Hf O Hf O O O O O Hf Hf O O Hf Hf O O O O O Hf Hf O O O O Hf Hf O O O O Hf Hf O O O O Hf Hf O O Hf Hf O Hf Hf O O O Hf O O O Be O Y O O O Be Be Be Y Be Be O O O", "tags": "00000101101101110010101010110010110000110110010101101101111000011010010022122212111111222121212112212111221211122211112212211211122222211221221111111111111111111", "positions_angstrom": [[2.89, 8.423, 5.752], [7.888, 6.806, 6.1], [8.286, 2.009, 7.078], [9.665, 8.575, 5.604], [4.387, 8.602, 5.176], [0.241, 5.018, 15.843], [6.776, 9.222, 8.633], [4.154, 3.517, 9.69], [3.651, 6.406, 14.059], [8.072, 8.752, 7.769], [0.097, 9.599, 12.186], [0.36, 5.415, 9.959], [1.938, 3.24, 6.819], [7.27, 0.074, 9.382], [0.252, 6.004, 12.41], [9.243, 5.305, 9.812], [1.843, 8.073, 8.293], [3.144, 2.26, 6.339], [9.278, 6.795, 12.247], [1.388, 6.0, 6.294], [5.899, 1.951, 10.516], [4.971, 0.527, 5.586], [1.56, 8.838, 12.349], [1.742, 9.541, 5.394], [8.613, 3.871, 10.215], [8.966, 5.626, 8.288], [8.646, 6.445, 10.79], [8.972, 2.895, 11.489], [0.643, 9.047, 7.752], [0.4, 2.81, 6.514], [0.497, 1.256, 10.078], [2.182, 4.626, 6.056], [4.008, 8.837, 11.325], [8.786, 3.678, 12.829], [7.006, 9.18, 5.341], [5.868, 2.868, 6.031], [1.496, 6.551, 7.825], [10.315, 5.756, 5.996], [2.554, 8.166, 11.27], [6.182, 8.303, 9.882], [8.16, 8.385, 6.175], [6.94, 0.766, 10.806], [8.172, 1.466, 11.524], [10.125, 0.452, 6.124], [8.85, 5.644, 6.665], [2.109, 1.61, 10.059], [0.329, 9.528, 6.214], [1.987, 8.443, 9.803], [4.987, 1.571, 8.09], [10.459, 2.4, 11.082], [2.541, 6.553, 11.37], [9.874, 1.693, 7.096], [0.14, 10.321, 10.733], [6.365, 10.084, 11.799], [2.157, 7.042, 5.316], [8.329, 6.322, 13.44], [5.609, 8.67, 11.379], [2.109, 4.066, 11.156], [9.442, 8.421, 12.25], [5.635, 9.435, 7.506], [4.702, 1.822, 6.498], [6.578, 3.609, 8.392], [3.113, 8.473, 7.369], [1.319, 5.481, 11.257], [10.333, 0.02, 13.445], [1.97, 3.516, 8.404], [2.579, 3.175, 9.867], [10.328, 1.296, 8.58], [8.047, 4.34, 6.2], [5.441, 2.705, 9.17], [7.188, 3.207, 6.922], [5.518, 9.542, 5.893], [3.567, 2.125, 20.996], [0.066, 0.655, 22.389], [1.964, 7.618, 17.418], [7.062, 2.124, 21.001], [5.312, 4.612, 22.766], [5.318, 7.053, 22.817], [5.336, 0.764, 19.346], [5.318, 9.862, 22.762], [8.841, 0.837, 19.047], [5.854, 7.77, 12.709], [7.211, 6.294, 17.014], [3.674, 10.227, 18.772], [6.964, 8.938, 17.217], [0.113, 4.911, 18.718], [0.064, 4.653, 20.809], [0.061, 7.376, 21.004], [0.072, 9.904, 20.805], [8.788, 8.824, 19.082], [1.819, 9.859, 22.76], [5.311, 7.632, 17.438], [3.564, 4.653, 20.81], [3.578, 4.858, 18.615], [0.064, 2.127, 21.003], [7.126, 5.01, 18.735], [1.95, 8.78, 19.159], [3.565, 7.374, 21.006], [8.812, 4.612, 22.764], [5.837, 7.4, 15.215], [7.069, 7.372, 20.998], [3.831, 4.615, 15.195], [8.813, 7.745, 17.312], [8.864, 6.051, 18.895], [1.819, 1.8, 22.812], [3.567, 0.654, 22.387], [4.208, 1.148, 15.362], [8.811, 7.057, 22.824], [5.311, 8.749, 19.166], [6.935, 1.677, 17.738], [8.679, 3.502, 18.97], [3.571, 9.899, 20.805], [7.065, 5.906, 22.393], [8.813, 3.242, 21.291], [5.342, 3.506, 19.005], [3.677, 8.909, 17.193], [1.819, 6.03, 18.8], [1.914, 0.812, 18.836], [7.064, 0.657, 22.392], [8.814, 8.492, 21.289], [2.254, 0.877, 15.62], [1.812, 4.609, 22.765], [8.819, 9.865, 22.757], [5.361, 6.062, 18.824], [1.804, 2.136, 17.314], [1.814, 8.49, 21.288], [0.191, 8.797, 17.381], [0.11, 0.986, 17.062], [3.192, 3.762, 16.943], [5.312, 1.805, 22.819], [5.314, 3.244, 21.291], [5.318, 8.49, 21.29], [1.808, 7.051, 22.818], [7.065, 9.902, 20.808], [0.06, 5.905, 22.394], [7.058, 10.294, 18.761], [1.793, 3.479, 19.14], [1.816, 3.242, 21.289], [3.562, 5.904, 22.396], [1.73, 7.992, 15.382], [8.813, 1.805, 22.818], [7.066, 4.65, 20.81], [0.071, 10.281, 18.738], [5.567, 10.41, 14.766], [1.625, 5.312, 15.026], [3.645, 6.319, 17.006], [8.758, 4.835, 13.781], [5.734, 4.787, 15.432], [7.126, 9.01, 14.317], [8.931, 8.647, 15.508], [4.13, 1.4, 17.37], [0.038, 6.273, 16.945], [5.455, 2.002, 18.327], [4.981, 7.151, 13.892], [2.226, 6.767, 14.619], [0.47, 9.905, 15.372], [6.517, 6.022, 15.633], [8.265, 2.106, 18.392], [9.376, 4.721, 15.149], [0.473, 3.808, 16.966], [4.033, 2.834, 14.404]]}, "structure_after_r2SCAN": {"cell_angstrom": [10.5, 10.5, 28.0], "elements": "Si O O O O Si Si O O O Si O Si O O Si Si O Si Si O O O O O O O Si O O Si O O O O O O O Si O Si Si O O Si O Si O O O O Si O O O O Si O O O Si O O Si O O Si O O Si Si Si O Hf Hf O O O O O O O O Hf O Hf O O O O O Hf O Hf O Hf O O O O O Hf Hf O O Hf Hf O O O O O Hf Hf O O O O Hf Hf O O O O Hf Hf O O O O Hf Hf O O Hf Hf O Hf Hf O O O Hf O O O Be O Y O O O Be Be Be Y Be Be O O O", "tags": "00000101101101110010101010110010110000110110010101101101111000011010010022122212111111222121212112212111221211122211112212211211122222211221221111111111111111111", "positions_angstrom": [[2.89, 8.423, 5.752], [7.888, 6.806, 6.1], [8.286, 2.009, 7.078], [9.665, 8.575, 5.604], [4.387, 8.602, 5.176], [1.524, 4.715, 15.481], [6.776, 9.222, 8.633], [4.155, 3.5, 9.648], [4.924, 6.183, 13.786], [8.072, 8.752, 7.769], [0.308, 9.415, 12.146], [0.443, 5.379, 9.911], [1.938, 3.24, 6.819], [7.251, 0.11, 9.328], [0.438, 5.767, 12.394], [9.327, 5.186, 9.786], [1.843, 8.073, 8.293], [3.144, 2.26, 6.339], [9.489, 6.547, 12.308], [1.388, 6.0, 6.294], [5.99, 2.071, 10.511], [4.971, 0.527, 5.586], [1.814, 8.736, 12.342], [1.742, 9.541, 5.394], [8.813, 3.692, 10.139], [8.966, 5.626, 8.288], [8.72, 6.174, 10.936], [9.126, 2.726, 11.444], [0.643, 9.047, 7.752], [0.4, 2.81, 6.514], [0.585, 1.095, 10.016], [2.182, 4.626, 6.056], [4.281, 8.429, 11.526], [9.067, 3.51, 12.792], [7.006, 9.18, 5.341], [5.868, 2.868, 6.031], [1.496, 6.551, 7.825], [10.315, 5.756, 5.996], [2.783, 7.979, 11.253], [6.311, 8.257, 9.856], [8.16, 8.385, 6.175], [6.93, 0.803, 10.754], [8.235, 1.363, 11.478], [10.125, 0.452, 6.124], [8.85, 5.644, 6.665], [2.193, 1.465, 9.921], [0.329, 9.528, 6.214], [2.196, 8.359, 9.807], [4.987, 1.571, 8.09], [10.599, 2.164, 11.104], [2.659, 6.375, 11.326], [9.874, 1.693, 7.096], [0.284, 10.132, 10.69], [6.16, 10.209, 11.647], [2.157, 7.042, 5.316], [8.853, 5.996, 13.692], [5.886, 8.63, 11.397], [2.126, 3.876, 11.121], [9.687, 8.18, 12.253], [5.635, 9.435, 7.506], [4.702, 1.822, 6.498], [6.578, 3.609, 8.392], [3.113, 8.473, 7.369], [1.435, 5.321, 11.182], [10.526, -0.254, 13.473], [1.97, 3.516, 8.404], [2.615, 3.053, 9.804], [10.328, 1.296, 8.58], [8.047, 4.34, 6.2], [5.458, 2.713, 9.155], [7.188, 3.207, 6.922], [5.518, 9.542, 5.893], [4.977, 1.884, 20.642], [1.476, 0.413, 22.035], [3.363, 7.393, 17.082], [8.473, 1.883, 20.647], [6.722, 4.371, 22.412], [6.728, 6.812, 22.463], [6.722, 0.53, 18.976], [6.729, 9.62, 22.408], [10.241, 0.593, 18.721], [6.676, 7.869, 12.551], [8.592, 6.103, 16.664], [5.063, 10.0, 18.416], [8.379, 8.768, 16.806], [1.494, 4.638, 18.366], [1.474, 4.411, 20.455], [1.471, 7.135, 20.65], [1.482, 9.662, 20.451], [10.182, 8.571, 18.748], [3.229, 9.618, 22.406], [6.699, 7.348, 17.108], [4.974, 4.412, 20.456], [4.942, 4.587, 18.256], [1.475, 1.886, 20.649], [8.5, 4.752, 18.356], [3.333, 8.542, 18.822], [4.975, 7.132, 20.652], [10.223, 4.371, 22.41], [7.039, 7.305, 15.012], [8.479, 7.131, 20.644], [5.219, 4.433, 14.884], [10.208, 7.425, 17.024], [10.238, 5.785, 18.584], [3.229, 1.559, 22.458], [4.978, 0.413, 22.033], [5.48, 1.023, 14.991], [10.221, 6.815, 22.47], [6.749, 8.52, 18.806], [8.341, 1.44, 17.39], [10.083, 3.245, 18.611], [4.981, 9.657, 20.452], [8.475, 5.665, 22.039], [10.223, 3.001, 20.937], [6.726, 3.244, 18.635], [5.048, 8.649, 16.88], [3.173, 5.788, 18.432], [3.282, 0.563, 18.472], [8.474, 0.415, 22.038], [10.224, 8.251, 20.935], [3.532, 0.638, 15.203], [3.222, 4.367, 22.411], [10.229, 9.624, 22.403], [6.755, 5.789, 18.498], [3.14, 1.86, 16.938], [3.224, 8.248, 20.934], [1.59, 8.546, 17.026], [1.448, 0.693, 16.696], [4.53, 3.511, 16.583], [6.723, 1.564, 22.465], [6.724, 3.003, 20.937], [6.728, 8.249, 20.936], [3.219, 6.81, 22.464], [8.476, 9.661, 20.454], [1.47, 5.663, 22.04], [8.45, 10.062, 18.408], [3.18, 3.234, 18.784], [3.226, 3.001, 20.935], [4.972, 5.663, 22.042], [3.06, 7.74, 15.043], [10.223, 1.564, 22.464], [8.476, 4.409, 20.456], [1.454, 10.022, 18.387], [6.896, 10.342, 14.549], [2.871, 5.055, 14.643], [5.006, 6.068, 16.703], [9.595, 4.486, 13.769], [7.073, 4.649, 15.25], [8.481, 9.005, 14.372], [10.372, 8.178, 15.2], [5.448, 1.165, 17.01], [1.329, 5.956, 16.59], [6.851, 1.758, 17.961], [6.12, 7.122, 13.763], [3.502, 6.476, 14.312], [1.682, 9.578, 14.979], [7.934, 5.922, 15.104], [9.678, 1.852, 18.04], [10.671, 4.358, 14.786], [1.817, 3.522, 16.603], [5.392, 2.696, 14.01]]}, "run_times": ["melt and quench of 2 cells with the learned potential PET-MAD, 64 runs (161 atoms): 2,073 to 7,025 s each on 4 vCPUs (AMD EPYC, Intel Xeon).", "r²SCAN relaxation, 128 runs (161 atoms): 112 to 794 s each on 16 vCPUs (AMD EPYC, Intel Xeon).", "HSE06 single point, 4 runs (161 atoms): 350 to 705 s each on 16 vCPUs (AMD EPYC, Intel Xeon)."]}